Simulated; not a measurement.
{"fragment": "cyclo[CH2CH2CH2CHCH2CH2CHCH]", "formula": "C8H13", "face": "Ir(211)", "about": "Part of a network of reactions for the thermal atomic layer deposition of Ir on itself. The slab was cut from the crystal at rev-vdW-DF2's lattice (a = 3.859 Å), and is 8.5 Å thick, with its lowest 50% of atoms held. It has (111) terraces three atoms wide, between (100) steps. In rev-vdW-DF2's tests of this slab with Cl, CO and an adatom, a finer k-mesh than the energies' moved an energy of adsorption by up to 0.008 eV (0.4%), a wider cell (where the site was the same) by 0.009 eV (0.5%), and more held layers by 0.02 eV (1.2%), where the percentages are of those energies' mean size.", "method": "Plane-wave PAW DFT. rev-vdW-DF2 made the structures and vibrations, from starts that learned potentials proposed, and r²SCAN+rVV10, optB88-vdW and RPBE are single points on those structures. optB88-vdW is close kin to rev-vdW-DF2, so their agreement shows little, and RPBE has no dispersion, so it binds large fragments too weakly. A star marks what is adsorbed. Each fragment is alone in its cell on a clean face, where a film that grows is crowded and rough. Energies are electronic, with no zero-point energy unless they say so. The slab is Ir72, with its lowest 36 atoms held, in a cell of 1.09 nm² by 25 Å, with a dipole correction. Its k-mesh is 2×2 shifted for structures and 3×3 shifted for energies, which are extrapolated from a Gaussian smearing of 0.2 eV. Each energy had a search for lower electronic states. rev-vdW-DF2's also tested for a magnet, and the other methods have spin only where it found one. Free molecules and solids were relaxed in rev-vdW-DF2 too, in cells and meshes of their own, and each method has one cutoff for them and the slab. Atoms count as bonded within 1.22 times the sum of their covalent radii plus 0.1 Å, and hollows of different stacking aren't told apart. Wavenumbers are with the slab held still, so by the reduced mass the stretch of a bond to one of its atoms is too low, by up to about half where that atom is much the lighter.", "search": "The learned potential PET-MAD relaxed 112 starts, which were made by docking it at random sites. It then tried 96 changes to the lowest. Another learned potential relaxed 144 more starts. DFT relaxed 5 of the proposed structures.", "known_errors": ["Against 9 binding energies of H, O and small molecules on Ru, Rh and Ir, derived from measurements, the mean absolute error was 0.33 eV (29% of the mean size) in rev-vdW-DF2, 0.49 (43%) in r²SCAN+rVV10, 0.33 (29%) in optB88-vdW and 0.29 (25%) in RPBE. In rev-vdW-DF2, all of them were too strong. RPBE's error is mostly that of NH₃ and two alkanes, which it binds too weakly or not at all. In rev-vdW-DF2, 7 differences between them of over 0.2 eV (0.61 on average) were 25% off, and 100% had the right sign. So rev-vdW-DF2 missed our pass mark (0.2 eV and 25%, with differences under 50% off and 85% right in sign). Trends between faces are barely tested. No measured case had a halogen, a precursor or a large ligand, or was on Mo or a compound.", "A random 75 early fragments were searched again, about three times as hard and from another seed. In rev-vdW-DF2 that found a state over 0.1 eV lower (3% of a mean formation energy) in 6 of them, by at most 0.8 eV. The larger ones among them had had about 50 to 65 starts on PET-MAD, where later ones have 112."], "first_starts_that_became_something_else_on_PET-MAD": {"[CH]1[CH2][CH2][CH]2[CH2][CH2][CH2][CH]12*": 6, "cyclo[CCH2CH2CH2CHCH2CH2CH]* + H*": 5, "cyclo[CCH2CH2CHCH2CH2CH2CH]* + H*": 4, "cyclo[CH2CH2CH2CHCHCH2CHCH]* + H*": 3, "others": 13}, "formation_energy_eV": {"reaction": "8 CH4(g) → cyclo[CH2CH2CH2CHCH2CH2CHCH]* + 9.5 H2(g)", "rev-vdW-DF2": 4.9, "r²SCAN+rVV10": 5.34, "optB88-vdW": 4.94, "RPBE": 7.85, "range": "2.95 eV, 51% of their mean size (0.44 eV without RPBE)", "signs": "agree"}, "in_rev-vdW-DF2": {"bonded": "C to 1 Ir (×3); H to 1 Ir", "bonds_to_the_slab_Å": {"C1–Ir(s)": [2.18], "C3–Ir(s)": [2.13], "H4–Ir(s)": [1.96], "C14–Ir(s)": [2.11]}, "own_bonds_Å": {"C1–C3": 1.44, "C3–H4": 1.17, "C3–C5": 1.52, "C5–C8": 1.54, "C8–C11": 1.54, "C11–C14": 1.54, "C14–C16": 1.53, "C1–C19": 1.52, "C16–C19": 1.53}, "bader_charge_e": -0.13, "bader_charges_e": {"C1": -0.08, "C3": -0.15, "C5": 0.05, "C8": 0.02, "C11": 0.04, "C14": -0.13, "C16": 0.04, "C19": 0.05}, "work_function_eV": {"clean": 5.53, "with_it": 4.51}, "d_band_centre_of_the_bonded_atoms_when_clean_eV": -1.9, "largest_move_of_a_slab_atom_Å": 0.1, "wavenumbers_cm-1": "60 66 91 172 187 190 232 276 300 343 381 425 473 496 545 588 690 777 784 818 838 846 885 930 949 973 998 1031 1062 1092 1121 1137 1175 1186 1198 1235 1256 1260 1288 1305 1310 1323 1327 1351 1376 1387 1404 1409 1413 1436 2233 2824 2855 2868 2872 2886 2916 2930 2932 2942 2957 2963 3008", "poses_and_their_eV_above_it_on_the_structures_mesh": [["C to 1 Ir (×3); H to 1 Ir", 0.0], ["C to 1 Ir (×3)", 0.06], ["C to 1 Ir; C to 2 Ir (×2); H to 1 Ir (×2)", 0.08], ["C to 1 Ir (×3)", 0.14], ["C to 2 Ir; H to 1 Ir; C to 1 Ir (×2)", 0.15]], "structure_Å": "C1 0.00 0.00 2.12; H2 -0.15 -1.08 2.01; C3 1.35 0.46 1.87; H4 2.13 -0.41 1.89; C5 1.92 1.70 2.54; H6 1.91 1.54 3.63; H7 2.98 1.77 2.24; C8 1.28 3.06 2.19; H9 1.33 3.17 1.09; H10 1.97 3.82 2.59; C11 -0.12 3.50 2.63; H12 -0.18 3.46 3.74; H13 -0.16 4.58 2.38; C14 -1.43 2.89 2.11; H15 -2.20 3.67 2.25; C16 -1.92 1.64 2.86; H17 -2.75 1.15 2.31; H18 -2.38 1.99 3.81; C19 -0.85 0.62 3.22; H20 -0.17 1.07 3.95; H21 -1.35 -0.22 3.74; Ir(s) 0.23 0.75 0.09; Ir(s) 2.43 -0.92 0.03; Ir(s) -1.83 2.51 0.07"}, "run_times": ["a search for a fragment's poses with the learned potential PET-MAD (93 atoms): 598 s on 16 vCPUs (AMD EPYC).", "relaxations with a learned potential, and not DFT (93 atoms): 22 s on one shared H100.", "rev-vdW-DF2 relaxation of a slab, 6 runs (72 to 93 atoms): 37 to 329 s each on 16 vCPUs (AMD EPYC, Intel Xeon).", "rev-vdW-DF2 single point on a slab, with a search for lower electronic states, 3 runs (72 to 93 atoms): 23 to 874 s each on 16 vCPUs (AMD EPYC, Intel Xeon).", "r²SCAN+rVV10 single point on a slab, with a search for lower electronic states, 2 runs (72 to 93 atoms): 120 to 330 s each on 16 vCPUs (AMD EPYC).", "optB88-vdW single point on a slab, with a search for lower electronic states, 2 runs (72 to 93 atoms): 48 to 89 s each on 16 vCPUs (AMD EPYC).", "RPBE single point on a slab, with a search for lower electronic states, 2 runs (72 to 93 atoms): 37 to 208 s each on 16 vCPUs (AMD EPYC, Intel Xeon).", "rev-vdW-DF2 force constants of an adsorbate by finite differences in the DFT code, 4 runs (93 atoms): 511 to 768 s each on 16 vCPUs (AMD EPYC, Intel Xeon)."]}